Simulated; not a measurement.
{"formula": "BaPdSe2", "space_group": "Cmcm", "property": "phonon spectrum", "method": {"name": "harmonic phonons by finite displacements in r²SCAN+rVV10", "program": "The DFT code for the forces and phonopy 4.13 for the dynamical matrices, with our own scripts for the force constants, their interpolation and the sums", "known_error": "In our tests of r²SCAN on insulators without moments, the highest optical frequency at Γ, without any longitudinal shift, was typically 1.3% from the measured one (91 crystals) and the entropy at 298 K 1.2% (62), with nine in ten within about 6 and 4%, but one soft polar mode was 30% too low. Those tests had phonopy's usual interpolation, and not this one, which hasn't been tested against measurement. It's least sure for the softest sound waves, which it can make too stiff or too soft, and so for the displacements, above all in layers, chains or molecules."}, "notes": ["The force constants are from frozen waves at 6 distinct wavevectors, on a superlattice that is at least 11 Å across.", "The band gap in r²SCAN+rVV10 is too small for Born charges, so the LO–TO splitting is left out near Γ, and the top of each band of modes may be too low. So may the highest frequency, and any gap between the bands may be too wide or not be real.", "The sums over the modes are given whether or not the crystal survives to each temperature, and leave out anharmonicity and thermal expansion.", "An instability between the calculated wavevectors could be missed, as could a weak one to a uniform strain.", "The Debye temperature is that of a Debye spectrum with the same mean frequency, and can lie far from the usual one, which rests on the sound waves.", "Wavevectors q are in the reciprocal axes of the conventional cell. After ≡ comes the shortest equivalent one."], "caution": "Some of these results are doubtful; see the notes after them.", "values": {"has_imaginary_modes": false, "highest_frequency_cm-1": 264, "optical_frequencies_at_gamma_cm-1": [42, 43, 60, 63, 65, 78, 83, 84, 119, 132, 132, 136, 152, 158, 162, 165, 187, 201, 206, 206, 262], "frequencies_at_zone_boundary_cm-1": {"q = (1, 0, 0) ≡ (0, 1, 0)": [27, 33, 59, 62, 64, 68, 76, 81, 90, 94, 115, 118, 129, 133, 136, 146, 155, 160, 163, 192, 201, 206, 212, 264], "q = (1/2, 1/2, 0)": [34, 40, 41, 48, 59, 65, 70, 78, 90, 96, 102, 119, 125, 135, 140, 143, 154, 158, 176, 189, 197, 199, 218, 255], "q = (0, 0, 1/2)": [38, 38, 44, 44, 55, 55, 65, 65, 79, 79, 104, 104, 128, 128, 148, 148, 158, 158, 181, 181, 204, 204, 237, 237], "q = (1/2, 1/2, 1/2)": [41, 41, 53, 53, 64, 64, 76, 76, 91, 91, 95, 95, 133, 133, 150, 150, 156, 156, 177, 177, 204, 204, 227, 227], "q = (1, 0, 1/2) ≡ (0, 1, 1/2)": [48, 48, 56, 56, 60, 60, 73, 73, 100, 100, 110, 110, 125, 125, 150, 150, 152, 152, 182, 182, 199, 199, 236, 236]}, "dispersion_cm-1": {"(ζ, 0, 0)": {"ζ = 0": [0, 0, 0, 42, 43, 60, 63, 65, 78, 83, 84, 119, 132, 132, 136, 152, 158, 162, 165, 187, 201, 206, 206, 262], "ζ = 1/4*": [20, 27, 41, 46, 56, 60, 61, 71, 78, 85, 90, 121, 125, 134, 136, 152, 156, 160, 171, 188, 199, 200, 214, 259], "ζ = 1/2*": [35, 49, 50, 53, 59, 67, 72, 78, 86, 88, 96, 119, 126, 135, 138, 149, 152, 157, 176, 190, 197, 198, 218, 256], "ζ = 3/4*": [30, 54, 57, 58, 59, 66, 78, 79, 88, 93, 106, 121, 128, 131, 138, 145, 152, 158, 170, 191, 199, 201, 216, 260], "ζ = 1": [27, 33, 59, 62, 64, 68, 76, 81, 90, 94, 115, 118, 129, 133, 136, 146, 155, 160, 163, 192, 201, 206, 212, 264]}, "(0, ζ, 0)": {"ζ = 0": [0, 0, 0, 42, 43, 60, 63, 65, 78, 83, 84, 119, 132, 132, 136, 152, 158, 162, 165, 187, 201, 206, 206, 262], "ζ = 1/4*": [9, 17, 28, 45, 50, 60, 63, 70, 78, 85, 87, 119, 131, 133, 136, 151, 159, 161, 164, 188, 201, 206, 207, 263], "ζ = 1/2*": [18, 29, 50, 54, 61, 62, 63, 80, 80, 87, 100, 117, 130, 134, 135, 148, 159, 161, 163, 190, 201, 206, 210, 263], "ζ = 3/4*": [24, 33, 60, 61, 62, 64, 72, 81, 89, 89, 113, 116, 129, 133, 135, 145, 157, 160, 163, 191, 201, 206, 212, 264], "ζ = 1": [27, 33, 59, 62, 64, 68, 76, 81, 90, 94, 115, 118, 129, 133, 136, 146, 155, 160, 163, 192, 201, 206, 212, 264]}, "(0, 0, ζ)": {"ζ = 0": [0, 0, 0, 42, 43, 60, 63, 65, 78, 83, 84, 119, 132, 132, 136, 152, 158, 162, 165, 187, 201, 206, 206, 262], "ζ = 1/8*": [10, 12, 24, 43, 44, 62, 64, 65, 78, 82, 83, 121, 130, 131, 137, 153, 159, 162, 164, 190, 197, 206, 210, 260], "ζ = 1/4*": [21, 23, 42, 43, 47, 61, 66, 75, 75, 79, 82, 123, 125, 130, 140, 154, 157, 159, 169, 193, 195, 207, 218, 255], "ζ = 3/8*": [32, 34, 40, 50, 51, 59, 65, 67, 79, 80, 90, 116, 126, 129, 143, 152, 156, 159, 175, 187, 200, 206, 227, 247], "ζ = 1/2": [38, 38, 44, 44, 55, 55, 65, 65, 79, 79, 104, 104, 128, 128, 148, 148, 158, 158, 181, 181, 204, 204, 237, 237]}}, "density_of_states": {"bin_width_cm-1": 20, "percent_of_modes": [0, 4, 14, 16, 10, 4, 11, 13, 6, 8, 8, 2, 3, 0]}, "mean_frequency_cm-1": 122, "mean_frequency_by_element_cm-1": {"Ba": 75, "Pd": 140, "Se": 137}, "debye_temperature_of_the_mean_frequency_K": 234, "widest_gap_cm-1": 0, "zero_point_energy_meV_per_atom": 22.7, "vibrational_free_energy_meV_per_atom": {"50 K": 21, "100 K": 15, "200 K": -12, "298 K": -50, "600 K": -212, "1000 K": -486}, "vibrational_entropy_J_per_K_mol_atoms": {"50 K": 7.3, "100 K": 17.9, "200 K": 32.7, "298 K": 42.2, "600 K": 59.3, "1000 K": 72.0}, "isochoric_heat_capacity_J_per_K_mol_atoms": {"50 K": 11.4, "100 K": 19.0, "200 K": 23.1, "298 K": 24.1, "600 K": 24.7, "1000 K": 24.9}, "isochoric_specific_heat_at_298_K_J_per_g_K": 0.24, "mean_on_site_force_constant_N_per_m": {"Ba": 54, "Pd": 156, "Se": 100}, "rms_displacement_along_one_axis_at_298_K_Å": {"Ba": 0.125, "Pd": 0.106, "Se": 0.11}, "rms_displacement_along_one_axis_at_0_K_Å": {"Ba": 0.044, "Pd": 0.041, "Se": 0.045}, "rms_displacement_by_axis_at_298_K_Å": {"Ba": {"a": 0.131, "b": 0.101, "c": 0.14}, "Pd": {"a": 0.1, "b": 0.12, "c": 0.098}, "Se": {"a": 0.099, "b": 0.113, "c": 0.119}}}, "structure": {"cell": {"a": 7.083, "b": 11.057, "c": 5.739}, "sites": [["Ba", "4c", 0, 0.3513, 0.25], ["Pd", "4a", 0, 0, 0], ["Se", "8g", 0.2401, 0.1004, 0.25]], "relaxed_in": "r²SCAN+rVV10", "starting_structure": "a calculated one from the Alexandria database"}, "ground_state": {"method": "r²SCAN+rVV10", "program": "dft", "energy_above_hull_meV_per_atom": 32, "magnetic_order": "none"}, "notes_on_the_results": {"notes": ["For the interpolation, each force constant is shared among its pair's periodic images, with weights that fall as the seventh power of their distance, and the shares are then adjusted to meet Born and Huang's conditions of rotational invariance and zero stress. That leaves the modes at the superlattice's own wavevectors as they were calculated.", "With so small a gap the electrons are smeared by 0.15 eV, as a metal's are, which can put some of them across it.", "The zone's boundary is listed only where a wave doubles the cell. The softest mode there has 35% of its kinetic energy on Ba, 34% on Se and 30% on Pd, and moves the atoms mostly along c.", "The spectrum has no gap wider than 6 cm⁻¹.", "The dispersion's lines are in the reciprocal axes of the conventional cell, and run from Γ up to the wave that doubles the primitive cell. A point with * is interpolated, which is least sure for the lowest branches, and can make a real mode imaginary, or an imaginary one real. Without the LO–TO splitting, its longitudinal modes may be too low at ζ = 0, and any interpolated point is less sure.", "The remaining notes are on the crystal's structure and ground state.", "In r²SCAN+rVV10, a gap as narrow as this crystal's is often half the real one, or less."]}, "run_times": {"this_property": ["r²SCAN+rVV10 single point, 39 runs: from 12 s (8 atoms, 512 k-points) to 92 s (16 atoms, 256 k-points) on 16 vCPUs (AMD EPYC), summing to 39 min.", "phonopy, phonon spectrum and thermal properties from given force constants (8 atoms): 1 s on 4 vCPUs (AMD EPYC).", "phonopy, phonon spectrum and thermal properties from given force constants (8 atoms): 1 s on 1 vCPU (Intel Xeon).", "phonopy, phonon density of states from given force constants (8 atoms): 1 s on 1 vCPU (Intel Xeon).", "phonopy, phonon dispersion from given force constants (8 atoms): 1 s on 1 vCPU (Intel Xeon).", "Together these used 10 vCPU-hours."]}}